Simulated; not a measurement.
{"formula": "Ca3Al2O6", "space_group": "I4/mmm", "property": "point defect", "of": {"defect": "Mg on Al's site"}, "method": {"name": "r²SCAN supercell at one k-point, searched from several starting structures in PBEsol, corrected for its size, and set against HSE06's band edges", "program": "VASP 6.6.1, with our DFT code for the band edges and the permittivity, and pydefect 0.10.1 for the correction", "known_error": "Twenty-four acceptors' levels were 0.26 eV from measured ones on average, and mostly too deep, and localised holes were up to 0.8 eV too deep; formation energies were 0.5 eV off for Schottky and Frenkel pairs, nearly all in halides, and a like calculation of neutral oxygen vacancies was 0.8 eV off."}, "notes": ["Charges from +1 to −1 were calculated, in a supercell of 99 atoms whose images lie 11.0 Å apart. There, at one mean-value k-point, away from Γ, VASP relaxed ten defect structures with PBEsol, and then, with r²SCAN, the best at each charge that the defect held. A relaxation stops, often at its first step in the second functional, once it is predicted to gain under 4 meV more in the first or 8 meV in the second, and that gain is counted. One that runs out of steps may have up to 50 meV left. The size correction (after Kumagai and Oba) uses a static permittivity of 12.1 to 17.3 by axis.", "The remaining notes are on the crystal's structure and ground state.", "The gap in r²SCAN is typically 20 to 30% too narrow, by our tests."], "caution": "Some of these results are doubtful; see the notes after them.", "values": {"host_band_gap_eV": 4.21, "stable_charges": [0, -1], "further_charges_may_be_stable": true, "transition_levels": [{"charges": "0/-1", "above_valence_band_eV": 0.6, "below_conduction_band_eV": 3.61, "kind": "hole localised at the defect"}], "formation_energy_with_fermi_level_at_valence_band_top_eV": {"+1": 2.12, "0": 1.23, "-1": 1.82}, "formation_energy_with_fermi_level_in_mid_gap_eV": -0.28, "growth_for_these_energies": {"favours_the_defect": "most", "chemical_potentials_from_elements_at_0_K_eV": {"Mg": -4.85, "Al": -6.8}, "in_equilibrium_with": ["the phases into which the crystal would decompose, in its place", "O₂ gas at 1000 K and 1 bar", "solid CaO from the Materials Project", "solid Ca₂Al₂O₅ from the Materials Project", "solid MgO from the Materials Project"]}, "unpaired_electrons": {"0": 1, "-1": 0}}, "structure": {"cell": {"a": 3.655, "c": 18.892}, "sites": [["Ca", "2a", 0, 0, 0], ["Ca", "4e", 0, 0, 0.1829], ["Al", "4e", 0, 0, 0.3975], ["O", "4e", 0, 0, 0.3031], ["O", "8g", 0, 0.5, 0.0832]], "relaxed_in": "r²SCAN", "starting_structure": "a calculated one from the Open Quantum Materials Database"}, "ground_state": {"method": "r²SCAN", "program": "our DFT code", "energy_above_hull_meV_per_atom": 42, "magnetic_order": "none"}, "notes_on_the_results": {"notes": ["Aligned by the mean electrostatic potential, HSE06's valence-band top lies 0.82 eV below r²SCAN's, and its conduction-band bottom 0.18 eV above r²SCAN's, whose gap is 3.21 eV with the supercell's settings. Unless it is said below, a deep level stays put while those edges move, so its depth changes by that edge's shift.", "At the level (0/−1) the hole is localised on and around one O (one with 2 Al and 4 Ca neighbours). Its energy is taken from the orbital that it empties, in the distorted cell with that orbital filled, since r²SCAN would spread it out, and moves with the valence-band top from r²SCAN to HSE06. In our tests holes that spread this far over their neighbours came out 0.2 to 0.3 eV too deep in a cell of the usual size. It isn't known whether the defect can turn positive, since no starting structure put a second hole into the first one's distortion.", "At a charge of −1, it has 5 O at 1.94 to 1.97 Å, where Al had 5 O at 1.78 to 1.86 Å. At a charge of 0 the defect has the localised hole. 33% of its orbital is on one O, with 33% in all on two more O nearby. The first O's 2 bonds to Al, of 1.85 to 1.88 Å, lengthen by 0.03 Å, and its 4 bonds to Ca, of 2.42 to 2.61 Å, lengthen by between 0.03 and 0.08 Å.", "These energies put the crystal 42 meV per atom above its competing phases of other formulas, so it is taken as level with them, which narrows the chemical potentials' range or fixes them.", "The following capture's numbers are only for information, and aren't settled, since the carrier is loosely trapped, and in GaN such a one's emission came out 0.8 eV too low. At a charge of 0 the defect can capture an electron from the conduction-band bottom, which frees 3.61 eV. The atoms then move, by 1.5 amu^½ Å in mass-weighted distance, and give 0.77 eV to phonons, so the emission peaks at 2.84 eV. Of that relaxation, 0.37 eV is the correction for the cell's size, mostly for the ions' polarisation beyond it. The motion and its forces are only those within the cell. By the forces that set off that motion, the phonons' mean energy is 67 meV, and so the Huang–Rhys factor is 11. That makes the band 0.54 eV wide at half its height in the cold, and 0.58 eV at 300 K. The two states' parabolas cross 2.6 eV up, which is the classical barrier to capture without light. Any error in HSE06's gap passes into these energies.", "Whether the perfect crystal traps a hole as deeply isn't known.", "O₂ is taken as no richer than at 1000 K and 1 bar, and all else is at 0 K. With the Fermi level less than 2.38 eV below the conduction-band bottom its energy is below zero, so it would form until it had pushed the Fermi level back.", "Only the nearest neighbours are listed, so longer bonds may be left out. HSE06 often makes so wide a gap too narrow, by a few tenths of an eV or, in the widest, by over 2 eV, so levels may lie further from one edge or both than is given, and one just inside the true gap may be missed. The edges' error also passes into the formation energies of charged states, and of those with a shallow or localised carrier."]}, "run_times": {"this_property": ["Our DFT code, r²SCAN single point (11 atoms, 100 k-points): 6 s on 4 vCPUs (Intel Xeon Platinum 8488C).", "Our DFT code, HSE06 single point with band energies (11 atoms, 49 k-points, bands at 1 k-point): 10 s on 16 vCPUs (AMD EPYC).", "Our DFT code, r²SCAN single point with band energies (11 atoms, 144 k-points, bands at 4 k-points): 5 s on 4 vCPUs (Intel Xeon 6975P-C).", "Our DFT code, r²SCAN DFPT Γ-point phonons, permittivity and Born charges with their ground state (11 atoms, 100 k-points, further k-points of its own for the field's response): 15 s on 16 vCPUs (AMD EPYC).", "pydefect, finite-size charge corrections, 16 runs: 2 to 4 s each on 4 vCPUs, summing to 38 s.", "Its runs, timed or not, include those on the perfect crystal, and any on an element, but not those behind its hull of competing phases."]}}